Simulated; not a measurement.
{"formula": "Li4La3Ge4", "space_group": "Immm", "property": "vacancy", "of": {"defect": "Ge vacancy", "site": ["Ge", "4i", 0, 0, 0.2129], "charge": 0}, "method": {"name": "r²SCAN supercell, relaxed in a fixed cell", "program": "dft", "known_error": "In 25 pure metals the vacancy's energy was 0.3 eV from the measured one on average and up to 1.1 eV off; no alloy or metallic compound was checked, and of magnetic compounds only two oxides, whose O vacancies were 0.3 and 0.9 eV too high."}, "notes": ["It is in a supercell of 55 atoms that repeats every 10.7 Å.", "Its cell was run without spin, so no moment was looked for.", "In the compound the chemical potential of Ge is at most its element's, and wherever it is lower, the vacancy costs less by as much.", "An element's sites are numbered in the order in which the structure lists them."], "structure": {"cell": {"a": 4.52, "b": 6.971, "c": 15.028}, "sites": [["Li", "8l", 0, 0.3101, 0.3291], ["La", "2a", 0, 0, 0], ["La", "4j", 0.5, 0, 0.3668], ["Ge", "4h", 0, 0.1802, 0.5], ["Ge", "4i", 0, 0, 0.2129]], "relaxed_in": "r²SCAN", "starting_structure": "a measured one from the Crystallography Open Database"}, "values": {"formation_energy_with_its_atom_put_in_its_element_eV": 1.91, "the_same_with_no_atom_moved_eV": 2.23, "element_as": "Ge (space group Fd-3m)", "change_of_net_moment_muB": null}, "ground_state": {"method": "r²SCAN", "program": "dft", "energy_above_hull_meV_per_atom": 0, "magnetic_order": "none"}, "notes_on_the_results": {"notes": ["Of the sites that DFT relaxed, the cheapest is Ge2.", "Relaxing moves the nearest atoms: 6 Li by 0.09 Å outwards on average; 3 La by 0.12 Å outwards.", "A learned potential (PET-OMat) gave DFT its first guesses, and found no other low minimum by pushing the atoms around this vacancy. Also relaxed: Ge1, 0.22 eV higher (its largest move is Ge's 0.32 Å). That comparison is only on the relaxation's coarser k-points."]}, "run_times": {"this_property": ["The learned potential PET-OMat, relaxations of a supercell with a vacancy (54 atoms, 2 defect positions): 25 s on 16 vCPUs (AMD EPYC).", "r²SCAN relaxation in a fixed cell, 4 runs (12 k-points): from 45 s (54 atoms, 4 steps) to 78 s (54 atoms, 6 steps) on 16 vCPUs (Intel Xeon), summing to 4.0 min.", "r²SCAN single point, 4 runs: from 30 s (54 atoms, 12 k-points) to 4.2 min (54 atoms, 147 k-points) on 16 vCPUs (Intel Xeon), summing to 6.4 min.", "r²SCAN single point (11 atoms, 60 k-points): 16 s on 4 vCPUs (Intel Xeon).", "Together these used 2.9 vCPU-hours.", "Its runs, timed or not, include those on the perfect crystal, but not any shared ones behind its element's energy."]}}